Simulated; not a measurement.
{"formula": "LaHfF7", "space_group": "P2_1", "property": "large polarons", "method": {"name": "r²SCAN, by Fröhlich's model and Feynman's solution of it, from the band masses, the Born charges and the vibrations at Γ", "program": "dft", "known_error": "In our tests on six simple semiconductors and halides, the electrons' coupling lay within 20% of the value that follows from measurements in five (listed by Devreese, arXiv:cond-mat/0004497) and was half of it in CuCl (whose measured phonon we took from memory), and holes, edges of d or f bands and compounds of Pb, Bi or Po weren't tested."}, "notes": ["Spin–orbit coupling is left out. Where an edge is made of the levels of Hf, other than s levels, it can change that carrier's mass severalfold, and the other values change with the mass.", "Masses are in electron masses, at the polar phonons' energy from each band edge, and α is the Fröhlich coupling. The model leaves out short-range forces, which can trap a carrier whatever its α.", "Here k is in the reciprocal vectors of the cell that is given.", "The remaining notes are on the crystal's structure and ground state.", "The gap of a halide in r²SCAN is typically 25 to 35% too narrow, by our tests."], "values": {"electron_frohlich_coupling": null, "electron_polaron_binding_meV": null, "electron_polaron_mass_m_e": null, "hole_frohlich_coupling": 26.4, "hole_polaron_binding_meV": null, "hole_polaron_mass_m_e": null, "mean_longitudinal_polar_phonon_meV": 49}, "structure": {"cell": {"a": 6.344, "b": 5.887, "c": 8.525, "beta": 102.42}, "sites": [["La", "2a", 0.159, 0, 0.1879], ["Hf", "2a", 0.3097, 0.0101, 0.7233], ["F", "2a", 0.0704, 0.7851, 0.7126], ["F", "2a", 0.063, 0.6757, 0.0294], ["F", "2a", 0.1035, 0.2719, 0.7071], ["F", "2a", 0.2638, 0.0006, 0.4841], ["F", "2a", 0.3539, 0.0195, 0.9629], ["F", "2a", 0.4584, 0.7428, 0.2702], ["F", "2a", 0.459, 0.2719, 0.257]], "relaxed_in": "r²SCAN", "starting_structure": "a calculated one from the Materials Project"}, "ground_state": {"method": "r²SCAN", "program": "dft", "energy_above_hull_meV_per_atom": 27, "magnetic_order": "none"}, "notes_on_the_results": {"notes": ["ε∞ is 2.19 and ε₀ is 7.68, and 1/ε∞ − 1/ε₀, as a mean over directions, is 0.327. The longitudinal polar modes that screen most lie between 26 and 73 meV.", "Electrons, at Γ: the conductivity mass is 34, and α uses ⟨√m⟩² = 19, over 3 bands. Summed over the polar modes, α is 24.39, and with a mean phonon of 49 meV the length √(ħ/2mω) is 2.0 Å. The polaron is bound by 3230 meV, and its mass is 240000. The bands' mixing, which is left out, would make the polaron heavier. By direction and band, the masses run from about 7.0 to 51 or more, so one mass stands for them only roughly. The polaron's binding and mass are unsure, since so strongly coupled a carrier may well trap itself and hop, which a large polaron's model doesn't describe. Many carriers would lie further from the edge than the band was followed, so the conductivity mass and the polaron's mass are rough. None of these numbers for the electrons counts as a value, since in some directions their band turns back short of the energy at which its mass is fitted, so that the fitted masses jump from one direction to the next.", "Holes, at the zone-boundary point k = (0.5, 0, 0): the conductivity mass is 19, and α uses ⟨√m⟩² = 22. Summed over the polar modes, α is 26.39, and with a mean phonon of 49 meV the length √(ħ/2mω) is 1.9 Å. The polaron is bound by 3770 meV, and its mass is 370000. With the band's anisotropy, the coupling adds to the polaron's mass, to first order, as α = 41.29 would in a round band. By direction and band, the masses run from about 5.7 to 320 or more, so one mass stands for them only roughly. The polaron's binding and mass count as no value, since so strongly coupled a carrier may well trap itself and hop, which a large polaron's model doesn't describe. Many carriers would lie further from the edge than the band was followed, so the conductivity mass and the polaron's mass are rough. At Γ the valence bands are within 0.02 eV of this edge, so these carriers' values are rough.", "Each band within 0.12 eV of an edge is calculated out to 0.4 Å⁻¹ from it, and interpolated smoothly between the calculated directions. The conductivity mass is from the carriers' mean squared speed in those bands, by Boltzmann's weights. Their kT is set to two fifths of the phonons' energy, so that a parabolic band's current would be carried at that energy.", "For the coupling and the range of masses, a band is taken as a parabola in each direction, which understates α and the polaron's mass where it flattens further out. Where it doesn't reach the phonons' energy, the parabola is fitted where it comes nearest to that, and is rough. In the coupling, a split-off band counts by its Boltzmann factor at 300 K, or is left out if it's over 0.04 eV away and flat in some direction. A polaron's mass is the conductivity mass times the factor that Feynman's whole solution gives for the ellipsoid that best fits its band."]}, "run_times": {"this_property": ["r²SCAN DFPT Γ-point phonons, permittivity and Born charges with their ground state (18 atoms, 36 k-points, further k-points of its own for the field's response): 44 s on 16 vCPUs (AMD EPYC).", "r²SCAN single point with band energies, 2 runs (18 atoms, 36 k-points, bands at 105 k-points): 17 to 32 s each on 16 vCPUs.", "r²SCAN single point with band energies (18 atoms, 36 k-points, bands at 10 k-points): 25 s on 4 vCPUs (Intel Xeon).", "Together these used 26 vCPU-minutes."]}}